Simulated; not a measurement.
{"formula": "CdTe", "space_group": "F-43m", "property": "point defect", "of": {"defect": "Y on Cd's site"}, "method": {"name": "DD-RSH-CAM supercell at one k-point, with the atoms relaxed from where r²SCAN+rVV10 left them after a search in PBEsol, and corrected for its size, with r²SCAN+rVV10's changes of energy in a larger supercell of 128 atoms", "program": "VASP 6.6.1, with our DFT code for the band gap and the permittivities, and pydefect 0.10.1 for the correction", "known_error": "Seventeen donors' levels were 0.19 eV from measured ones on average, but the six deeper than 0.1 eV were 0.4 off and the worst 1.7; those tests had no larger supercell and no relaxation in the hybrid."}, "notes": ["Charges from +1 to −1 were calculated, in a supercell of 54 atoms whose images lie 13.8 Å apart. There, at one mean-value k-point, away from Γ, VASP relaxed eight defect structures with PBEsol, and then, with r²SCAN+rVV10, the best at each charge that the defect held. A relaxation stops, often at its first step in the second functional, once it is predicted to gain under 4 meV more in the first or 8 meV in the second, and that gain is counted. One that runs out of steps may have up to 50 meV left. The size correction (after Kumagai and Oba) uses a static permittivity of 10.5.", "A DX centre isn't ruled out, since the search has missed that deep state of charge −1 in other such donors. Only the nearest neighbours are listed, so longer bonds may be left out.", "A shallow level's depth isn't the hybrid's own, since the model takes its mass and permittivity from the study in r²SCAN.", "The remaining notes are on the crystal's structure and ground state.", "Without spin–orbit coupling, a narrow gap in r²SCAN+rVV10 of a compound of Sb, Te, Hg or Tl can be too wide as well as too narrow.", "With spin–orbit coupling a gap in r²SCAN+rVV10 is usually too narrow, so it needn't be nearer the real one than the gap without."], "caution": "Some of these results are doubtful; see the notes after them.", "values": {"host_band_gap_eV": 1.97, "stable_charges": [1, 0], "transition_levels": [{"charges": "+1/0", "above_valence_band_eV": 1.96, "below_conduction_band_eV": 0.01, "kind": "shallow donor"}]}, "structure": {"cell": {"a": 6.52}, "sites": [["Cd", "4a", 0, 0, 0], ["Te", "4c", 0.25, 0.25, 0.25]], "relaxed_in": "r²SCAN+rVV10", "starting_structure": "a measured one from the Crystallography Open Database"}, "ground_state": {"method": "r²SCAN+rVV10", "program": "our DFT code", "energy_above_hull_meV_per_atom": 0, "magnetic_order": "none"}, "notes_on_the_results": {"notes": ["VASP then relaxed the perfect cell and two of the defect's structures in DD-RSH-CAM, on the same lattice but without dispersion forces. The perfect cell's atoms hardly moved. The valence-band top is the perfect cell's highest level, moved by r²SCAN's step from its k-point to the true top, and the gap of 2.0 eV is DD-RSH-CAM's by our DFT code. These values leave out spin–orbit coupling, which narrows the ground state's gap by 0.26 eV. DD-RSH-CAM's share of exact exchange falls from 100% at short range to 13% at long range, which is the inverse of the crystal's electronic permittivity, and is half way between at 0.4 Å.", "With r²SCAN+rVV10, VASP also relaxed the states that are stable or nearly so in a larger supercell, of 128 atoms whose images lie 18.4 Å apart, and corrected them likewise. That changed their energies by +0.01 eV at +1. DD-RSH-CAM wasn't run in that cell, and its energies at those charges are given the same changes.", "As the Fermi level rises through the gap, the defect's charge goes from +1 to 0. (+1/0) is shallow: no deeper state of its electron was found, and a hydrogen-like model with a calculated band mass of 0.11 free-electron masses binds it by roughly 0.013 eV. No negative state was found to be stable in the gap.", "Counting from the valence-band top, the study from r²SCAN+rVV10's energies, in HSE06's gap of 1.6 eV, has (+1/0) shallow, about 0.013 eV from the conduction-band bottom by a hydrogen-like model.", "At a charge of +1, it has 4 Te at 2.90 Å, where Cd had 4 Te at 2.82 Å.", "In DD-RSH-CAM some of the charge is in a band at a charge of 0, so that state is left out.", "The defect's own relaxation in DD-RSH-CAM gained 0.00 eV at +1.", "These further numbers aren't settled. A state at a charge of 0 isn't counted, since some of the charge is in a band. If it is counted, then by DD-RSH-CAM's own states, at +1 and 0, (+1/0) lies 0.63 eV inside the conduction band. The energy of so spread an electron depends on the cell. At its one k-point, the perfect crystal's lowest empty level lies 0.98 eV above the conduction-band bottom, and the electron gains up to 0.20 eV by exchange with itself."]}, "run_times": {"this_property": ["Our DFT code, r²SCAN DFPT permittivity and Born charges with their ground state (2 atoms, 7×7×7 k-mesh, 10×10×10 k-mesh for the density and further k-points of its own for the field's response): 17 s on 4 vCPUs (AMD EPYC).", "Our DFT code, RPA@r²SCAN dielectric matrix at one q-point with its ground state (2 atoms, 2×2×2 k-mesh, 622 empty bands, 150 eV screening cutoff): 3 s on 4 vCPUs (AMD EPYC).", "Our DFT code, DD-RSH-CAM single point (2 atoms, 6×6×6 k-mesh): 12 s on 16 vCPUs (AMD EPYC).", "Our DFT code, r²SCAN single point, 2 runs (2 atoms): 2 s (5×5×5 k-mesh) and 3 s (8×8×8 k-mesh) on 4 vCPUs (Intel Xeon 6975P-C).", "Our DFT code, r²SCAN single point with band energies, 3 runs (2 atoms): from 3 s (7×7×7 k-mesh, bands at 4 k-points) to 5 s (5×5×5 k-mesh, bands at 2 k-points) on 4 vCPUs, summing to 12 s.", "Our DFT code, HSE06 single point (2 atoms, 6×6×6 k-mesh): 4 s on 16 vCPUs (AMD EPYC).", "Our DFT code, r²SCAN DFPT Γ-point phonons, permittivity and Born charges with their ground state (2 atoms, 7×7×7 k-mesh, 10×10×10 k-mesh for the density and further k-points of its own for the field's response): 36 s on 4 vCPUs (AMD EPYC).", "pydefect, finite-size charge corrections, 9 runs: 2 to 3 s each on 4 vCPUs, summing to 19 s.", "Its runs, timed or not, include those on the perfect crystal, and the semilocal search for the defect's structures."]}}